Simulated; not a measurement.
{"formula": "Rb2TlIrO4", "space_group": "I-4m2", "property": "electric field gradients and quadrupole couplings", "method": {"name": "r²SCAN", "program": "dft", "known_error": "These runs use the DFT code's usual PAW data, as the ground state did."}, "notes": ["The gradients are for atoms at rest. Vzz is the tensor's principal value of largest size. A coupling is the size of eQVzz/h, for the isotope's tabulated quadrupole moment Q (Stone, IAEA, INDC(NDS)-0833, 2021). A site's number counts its element's sites in the structure's order.", "Spin–orbit coupling is left out, which can move the gradients at and beside Tl and Ir. In our tests it moved some heavy elements' by next to nothing, and Bi's in Bi₂Se₃ by over half.", "We haven't compared a gradient at Tl with measurement, so the known error doesn't cover it.", "The gradients are those of the magnetic state, whose order, uneven filling of the orbitals or slight distortion can give a site a gradient or an asymmetry that the structure's symmetry forbids. Where it makes a site's atoms differ, the largest is given. An NQR line leaves out the hyperfine field of that order, which would split it.", "The gradient at Ir depends on how its open d shell is filled, which spin–orbit coupling, left out here, can change. In our tests on four salts of Fe with nearly degenerate d orbitals, the splittings were mostly 1.6 to 3 times too large.", "The remaining notes are on the crystal's structure and ground state.", "The magnetic orders were compared without spin–orbit coupling, which is strong on Ir, and can change which is lowest.", "r²SCAN can choose the wrong magnetic order, or give one to a crystal that really has none."], "caution": "The crystal's structure or ground state is in some doubt; see the notes after the results.", "structure": {"cell": {"a": 6.524, "c": 7.281}, "sites": [["Rb", "2a", 0, 0, 0], ["Rb", "2c", 0, 0.5, 0.25], ["Tl", "2b", 0, 0, 0.5], ["Ir", "2d", 0, 0.5, 0.75], ["O", "8h", 0.2991, 0.7991, 0.25]], "relaxed_in": "r²SCAN", "starting_structure": "a calculated one from the Alexandria database"}, "values": {"sites": {"Rb1": {"Vzz_1e21_V_per_m2": 0.29, "asymmetry": 0.0, "isotope": "87Rb", "quadrupole_coupling_size_MHz": 0.931, "highest_NQR_line_MHz": 0.465}, "Rb2": {"Vzz_1e21_V_per_m2": 8.56, "asymmetry": 0.0, "isotope": "87Rb", "quadrupole_coupling_size_MHz": 27.6, "highest_NQR_line_MHz": 13.8}, "Tl": {"Vzz_1e21_V_per_m2": 1.19, "asymmetry": 0.0}, "Ir": {"Vzz_1e21_V_per_m2": 30.0, "asymmetry": 0.0, "Vzz_axis": "along c", "isotope": "191Ir", "quadrupole_coupling_size_MHz": 592, "highest_NQR_line_MHz": 296}, "O": {"Vzz_1e21_V_per_m2": -2.45, "asymmetry": 0.7, "isotope": "17O", "quadrupole_coupling_size_MHz": 1.52, "highest_NQR_line_MHz": 0.421}}}, "ground_state": {"method": "r²SCAN", "program": "dft", "energy_above_hull_meV_per_atom": 57, "magnetic_order": "ferromagnetic"}, "notes_on_the_results": {"notes": ["By Löwdin's projections in the DFT code, Ir's d orbitals hold 6.86 electrons, and dxy + dx²−y² − (dxz + dyz)/2 − dz² is −1.12, with z along the axis of Vzz. These counts move charge from anions to cations, so they compare only between sites with like neighbours, and to about 0.03 electron. A positive imbalance makes Vzz more positive, but uneven p orbitals, which aren't counted, often outweigh it.", "The gradient at Ir is less sure than the known error says.", "The remaining notes are on the crystal's structure and ground state.", "Without a U, the gap in r²SCAN of a compound with moments on an open d shell can be several times too narrow.", "We don't give the band gap with spin–orbit coupling, which is in doubt."]}, "run_times": {"this_property": ["r²SCAN single point with electric field gradients (8 atoms, 256 k-points, spin-polarised): 4.2 min on 4 vCPUs (Intel Xeon).", "r²SCAN single point (8 atoms, 256 k-points, spin-polarised): 47 s on 4 vCPUs (Intel Xeon).", "Together these used 20 vCPU-minutes."]}}